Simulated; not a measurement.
{"formula": "La3AsS2", "space_group": "Immm", "property": "electric field gradients and quadrupole couplings", "method": {"name": "r²SCAN+rVV10", "program": "dft", "known_error": "In our tests on 74 crystals, 83 quadrupole couplings of various elements lay typically 10% from the measured ones, and within 25% four times in five, though small ones can be far off."}, "notes": ["The gradients are for atoms at rest. Vzz is the tensor's principal value of largest size. A coupling is the size of eQVzz/h, for the isotope's tabulated quadrupole moment Q (Stone, IAEA, INDC(NDS)-0833, 2021). A site's number counts its element's sites in the structure's order."], "caution": "Some of these results are doubtful; see the notes after them.", "values": {"sites": {"La1": {"Vzz_1e21_V_per_m2": -8.35, "asymmetry": 0.07, "isotope": "139La", "quadrupole_coupling_size_MHz": 41.6, "highest_NQR_line_MHz": 8.91}, "La2": {"Vzz_1e21_V_per_m2": 4.38, "asymmetry": 0.17, "isotope": "139La", "quadrupole_coupling_size_MHz": 21.8, "highest_NQR_line_MHz": 4.66}, "As": {"Vzz_1e21_V_per_m2": -0.9, "asymmetry": 0.31, "Vzz_axis": "along a", "isotope": "75As", "quadrupole_coupling_size_MHz": 6.76, "highest_NQR_line_MHz": 3.43}, "S": {"Vzz_1e21_V_per_m2": -0.25, "asymmetry": 0.19, "isotope": "33S", "quadrupole_coupling_size_MHz": 0.416, "highest_NQR_line_MHz": 0.209}}}, "structure": {"cell": {"a": 4.231, "b": 5.976, "c": 12.645}, "sites": [["La", "2a", 0, 0, 0], ["La", "4i", 0, 0, 0.3315], ["As", "2d", 0.5, 0, 0.5], ["S", "4j", 0.5, 0, 0.1655]], "relaxed_in": "r²SCAN+rVV10", "starting_structure": "a calculated one from the Alexandria database"}, "ground_state": {"method": "r²SCAN+rVV10", "program": "dft", "energy_above_hull_meV_per_atom": 0, "magnetic_order": "none"}, "notes_on_the_results": {"notes": ["By Löwdin's projections, As's p orbital along the axis of Vzz holds 1.31 electrons, and the two across it 1.30 each on average. These counts move charge from anions to cations, so they compare only between sites with like neighbours, and to about 0.03 electron. In our tests an imbalance of under 0.2 electron followed the gradient poorly.", "At La1, La2 and S, a coarser mesh of k-points may change the gradient by up to a quarter, or by 0.04 × 10²¹ V/m² where it is small."]}, "run_times": {"this_property": ["r²SCAN+rVV10 single point with electric field gradients, 2 runs (6 atoms): 10 s (1,125 k-points) and 18 s (2,560 k-points) on 16 vCPUs (AMD EPYC).", "r²SCAN+rVV10 single point (6 atoms, 540 k-points): 24 s on 4 vCPUs (AMD EPYC).", "Together these used 9.1 vCPU-minutes."]}}